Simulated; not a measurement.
{"material": "amorphous Hf₃₇Al₃₆Zr₂₇ oxide", "family": "amorphous high-κ oxides", "design": {"base": "Zr", "second": "Hf", "second_percent": 37, "third": "Al", "third_percent": 36, "fourth": null, "fourth_percent": 0, "nitrogen": 0}, "nominal_atomic_percent": {"Al": 12.77, "Hf": 13.12, "O": 64.54, "Zr": 9.57}, "method": "The learned potential PET-MAD-S 1.6 cooled 6 melts of about 99 atoms (starting temperature 4300 to 4500 K) at 94 to 99 K/ps, with its pressure corrected to DFT's, to 45% of their starting temperature, and then to 300 K in a few ps. r²SCAN+rVV10 then relaxed each glass's atoms and volume at 0 K. Springs kept the hot anions from pairing. So fast a quench leaves more disorder than a real glass has, and the composition may really crystallise or unmix. VASP then calculated the cells in r²SCAN+rVV10 at one k-point, without spin. A cell counts as relaxed if no force is over 0.15 eV/Å. A learned potential proposes how the ions follow a strain or a field, and directions in which it slides are pinned. That can leave one cell's modulus a fifth too high. The moduli are Voigt's averages, an upper bound. Neighbours are counted within 1.32 times the cation's usual distance to its three nearest anions, and their means are over the cations. The mean bond length averages each kind of bond's median. The formation energy is from the elements' crystals and molecules, whose runs had their own cutoff and k-meshes, with no correction. The electrons' responses are plain r²SCAN's. The spectrum is of independent electrons on a finer mesh, with the empty bands raised by HSE06's shift. Tauc's line is fitted where α is 30,000 to 200,000 per cm, and no gap is given where it ends well below the cells' lowest transitions. The index is at 633 nm, from ε∞ in a finite field, with that spectrum's dispersion.", "check_against_measurements": {"summary": "Against measurements on dense films and bulk glasses of oxides and oxynitrides, this method's mean error, and its root-mean-square error in a change, were: density 1% low and 5% (45 cases); Young's modulus 18% low and 21% (29 cases); index 1% high and 3% (34 cases); dielectric constant κ 3% low and 37% (76 cases); Tauc gap 13% low and 23% (31 cases, and 1 with no value). Over amorphous materials of all sorts, they were 1% high and 2% for 50 bond lengths, and 1% high and 13% for 53 coordination numbers. No formation energy or thermal conductivity was compared.", "properties": {"density": {"bar": "met", "least_change_taken_as_resolved": "12%"}, "Young's modulus": {"bar": "missed, with an error in a change of 21% (23% among films), against a bar of 11% and 64% for predicting no change", "least_change_taken_as_resolved": "26%"}, "refractive index": {"bar": "missed, with an error in a change of 4.1% among films, against a bar of 3.5% and 19% for predicting no change", "least_change_taken_as_resolved": "7%"}, "dielectric constant κ": {"bar": "missed, with an error in a change of 37% (45% among films), against a bar of 15% and 90% for predicting no change", "least_change_taken_as_resolved": "57%"}, "Tauc gap": {"bar": "missed, with an error in a change of 23%, against a bar of 9% and 39% for predicting no change", "least_change_taken_as_resolved": "26%"}, "mean bond length": {"bar": "missed, with an error in a change of 2.7% among films, against a bar of 2% and 22% for predicting no change", "least_change_taken_as_resolved": "4%"}, "mean coordination number": {"bar": "missed, with an error in a change of 13% (15% among films), against a bar of 10% and 69% for predicting no change", "least_change_taken_as_resolved": "17%"}}}, "density_g_per_cm3": {"mean": 6.492, "standard_error": 0.094, "cells": 6}, "youngs_modulus_gpa": {"mean": 144.823, "standard_error": 8.344, "cells": 6}, "refractive_index": {"mean": 1.997, "standard_error": 0.015, "cells": 4}, "static_dielectric_constant": {"mean": 17.653, "standard_error": 0.502, "cells": 4}, "tauc_gap_ev": {"mean": 5.391, "standard_error": 0.073, "cells": 4}, "mean_coordination": {"mean": 5.863, "standard_error": 0.067, "cells": 6}, "mean_bond_length_angstrom": {"mean": 2.031, "standard_error": 0.009, "cells": 6}, "formation_energy_ev_per_atom": {"mean": -3.537, "standard_error": 0.011, "cells": 6}, "reuss_lower_bound_on_youngs_modulus_gpa": 127.001, "neighbours": {"Al": {"O": {"number": 4.724, "median_distance_angstrom": 1.811}}, "Hf": {"O": {"number": 6.41, "median_distance_angstrom": 2.105}}, "O": {"Al": {"number": 0.935, "median_distance_angstrom": 1.811}, "Hf": {"number": 1.302, "median_distance_angstrom": 2.105}, "Zr": {"number": 0.984, "median_distance_angstrom": 2.141}}, "Zr": {"O": {"number": 6.632, "median_distance_angstrom": 2.141}}}, "spectrum": {"note": "Near and below the gap it includes the defect states that so fast a quench leaves.", "photon_energy_ev": [4.4, 4.9, 5.4, 5.9, 6.4, 6.9, 7.4, 7.9, 8.4], "epsilon_2": [0.0, 0.004, 0.052, 0.317, 1.116, 2.205, 3.258, 4.023, 4.442]}, "notes_on_the_results": {"remarks": ["HSE06's highest filled and lowest empty levels at Γ, which may be a defect's, lie 5.48, 5.25, 5.27, 4.89 eV apart in the cells. It puts the six levels on each side of the gap 1.16 eV further apart, on average, than r²SCAN does.", "Tauc's line is fitted to the cells' mean r²SCAN spectrum of independent electrons, raised by that much, where α is 30,000 to 200,000 cm⁻¹. α first reaches 10,000 cm⁻¹ at 5.50 eV and 100,000 cm⁻¹ at 6.25 eV.", "The cells' own indices are 2.005, 1.952, 2.017, 2.014, and those cells' mean density is 6.444 g/cm³."]}, "run_times": ["melt and quench on the learned potential PET-MAD-S 1.6 (with VASP's single points, to correct its pressure), 6 runs (96 to 104 atoms): 3,012 to 7,185 s each on 4 vCPUs (AMD EPYC, Intel Xeon).", "r²SCAN+rVV10 relaxation in VASP, 6 runs (96 to 104 atoms): 297 to 1,511 s each on 16 vCPUs (AMD EPYC, Intel Xeon).", "r²SCAN response to a field in VASP, 4 runs (96 to 101 atoms): 1,464 to 1,770 s each on 16 vCPUs (AMD EPYC).", "r²SCAN+rVV10 force constants in VASP, 4 runs (96 to 101 atoms): 452 to 807 s each on 16 vCPUs (AMD EPYC, Intel Xeon).", "r²SCAN+rVV10 elastic constants in VASP, 6 runs (96 to 104 atoms): 718 to 1,250 s each on 16 vCPUs (AMD EPYC).", "HSE06 levels in VASP, 4 runs (96 to 101 atoms): 173 to 317 s each on 16 vCPUs (AMD EPYC).", "r²SCAN optical spectrum in VASP, 4 runs (96 to 101 atoms): 500 to 770 s each on 16 vCPUs (AMD EPYC, Intel Xeon)."]}